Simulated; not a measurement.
{"series": "A free film of HfO2 with faces that come from the fluorite cube's {100}, 2 layers of cations thick, at its crystal's own lattice, with 2 × (H2O taken up) on each face of the cell", "what_changes": "the phase and its face", "about": "These values are gathered from the members' own records, and the series may have further members that aren't given here. A pair of members is compared in the methods that have both. The methods disagree on it if two put it in opposite orders, each by more than any stated margin, and it's otherwise too close to tell if one is within that margin. Signs are counted likewise. A percentage is null where the mean size is within the margin. Agreement between methods doesn't show that they're right.", "quantities": [{"quantity": "the mean surface energy of its two faces, against free H2O at 0 K, in J/m²", "methods_and_checks": ["Single points, in VASP unless another code is named, on r²SCAN+rVV10 structures that the learned potential PET-MAD searched, at 0 K with static nuclei. One-shot HSE06 is HSE06's energy and levels on r²SCAN+rVV10's orbitals, without self-consistency. r²SCAN+rVV10's adsorption energies of water, with no vibrations, against 10 heats measured on oxides' powders: 39% off on average (our mark is 25%), and 10 are too large in size; the changes between them are 59% off (mark 50%), and 26 of 33 go the right way. This missed our marks. r²SCAN+rVV10's adsorption energies of water and ammonia, with no vibrations, against 6 from thermal desorption off single faces of TiO2 and MgO: 24% off on average (our mark is 25%), and 5 are too large in size; the changes between them are 40% off (mark 50%), and 6 of 6 go the right way. This met our marks. r²SCAN+rVV10's surface energies with water, against 7 measured on powders: 62% off on average (our mark is 25%), and 0 are too large in size; the changes between them are 92% off (mark 50%), and 13 of 17 go the right way. This missed our marks. A search with twice the effort, from another seed, found a lower form, by over 0.02 J/m², in 3 of 34 films with an ending or moved ions that keep their phase. The largest gain was 0.09 J/m², or 8% of their mean surface energy. The records give the forms so found, but a film with no such start may have missed as much."], "members": [{"member": "monoclinic (P2₁/c), (001)", "note": "The bare film that its change counts from is only metastable, 0.49 J/m² over one that has left the phase, in r²SCAN+rVV10.", "r²SCAN+rVV10": -0.046, "r²SCAN": -0.083, "PBEsol": -0.141, "LDA": -0.407, "one-shot HSE06": 0.04, "HSE06": 0.034}, {"member": "polar orthorhombic (Pca2₁), (001)", "note": "A film that we count as having left this phase is 0.13 J/m² lower in r²SCAN+rVV10. Its faces have over 11 μC/cm² of uncancelled charge. Any faces with which it leaves its phase are passed over, so its faces needn't be those that it has at other thicknesses. Its polar shift is only rough, and can be off by up to 40% of the crystal's. It's taken from its middle cations' bonded anions alone, as the film is too thin or too rearranged for their whole cages."}, {"member": "polar orthorhombic (Pca2₁), (010)", "note": "A film that we count as having left this phase is 0.05 J/m² lower in r²SCAN+rVV10. It lies on another cut of the crystal than the one that breaks the fewest bonds, on which it ended higher or left its phase. Like films may lie on either cut, and a difference between them can be mainly due to that. Though it passes our marks, it may lie between the polar and antipolar phases, so its energy and stress aren't counted as its faces' own. The bare film that its change counts from lies on another cut of the crystal, so that change includes rearranging the film from one cut to the other. The bare film that its change counts from is only metastable, 0.49 J/m² over one that has left the phase, in r²SCAN+rVV10. It's so thin that its middle lacks one of the crystal's sorts of anion, so our marks don't show whether it keeps the crystal's polarisation, and no shift is given."}, {"member": "polar orthorhombic (Pca2₁), (100)", "note": "Its polar shift is only rough, and can be off by up to 40% of the crystal's. It's taken from its middle cations' bonded anions alone, as the film is too thin or too rearranged for their whole cages.", "r²SCAN+rVV10": -0.065, "r²SCAN": -0.103, "PBEsol": -0.182, "LDA": -0.488, "one-shot HSE06": 0.025, "HSE06": 0.019}, {"member": "tetragonal (P4₂/nmc), (001)", "note": "A film that we count as having left this phase is 0.20 J/m² lower in r²SCAN+rVV10. Any faces with which it leaves its phase are passed over, so its faces needn't be those that it has at other thicknesses.", "r²SCAN+rVV10": -0.006, "r²SCAN": -0.024, "PBEsol": -0.123, "LDA": -0.508, "one-shot HSE06": 0.131, "HSE06": 0.126}, {"member": "tetragonal (P4₂/nmc), (110)", "r²SCAN+rVV10": -0.241, "r²SCAN": -0.269, "PBEsol": -0.308, "LDA": -0.652, "one-shot HSE06": -0.128, "HSE06": -0.131}], "agreement": {"margin": 0.02, "all methods": {"on_each_member's_sign": {"agree": 1, "disagree": 3}, "on_each_pair's_order": {"agree": 3, "disagree": 1, "too_close_to_tell": 2}}, "r²SCAN against r²SCAN+rVV10": {"on_each_member's_sign": {"agree": 3, "disagree": 0, "too_close_to_tell": 1}, "on_each_pair's_order": {"agree": 5, "disagree": 0, "too_close_to_tell": 1}, "mean_difference": -0.0303, "mean_absolute_difference_as_percent_of_the_mean_size": 33.8, "mean_absolute_difference_in_changes_between_members_as_percent_of_their_mean_size": 9.5}, "PBEsol against r²SCAN+rVV10": {"on_each_member's_sign": {"agree": 3, "disagree": 0, "too_close_to_tell": 1}, "on_each_pair's_order": {"agree": 4, "disagree": 0, "too_close_to_tell": 2}, "mean_difference": -0.099, "mean_absolute_difference_as_percent_of_the_mean_size": 110.6, "mean_absolute_difference_in_changes_between_members_as_percent_of_their_mean_size": 23.8}, "LDA against r²SCAN+rVV10": {"on_each_member's_sign": {"agree": 3, "disagree": 0, "too_close_to_tell": 1}, "on_each_pair's_order": {"agree": 3, "disagree": 1, "too_close_to_tell": 2}, "mean_difference": -0.424, "mean_absolute_difference_as_percent_of_the_mean_size": 474.0, "mean_absolute_difference_in_changes_between_members_as_percent_of_their_mean_size": 60.1}, "one-shot HSE06 against r²SCAN+rVV10": {"on_each_member's_sign": {"agree": 1, "disagree": 2, "too_close_to_tell": 1}, "on_each_pair's_order": {"agree": 5, "disagree": 0, "too_close_to_tell": 1}, "mean_difference": 0.106, "mean_absolute_difference_as_percent_of_the_mean_size": 119.0, "mean_absolute_difference_in_changes_between_members_as_percent_of_their_mean_size": 24.3}, "HSE06 against r²SCAN+rVV10": {"on_each_member's_sign": {"agree": 1, "disagree": 1, "too_close_to_tell": 2}, "on_each_pair's_order": {"agree": 5, "disagree": 0, "too_close_to_tell": 1}, "mean_difference": 0.102, "mean_absolute_difference_as_percent_of_the_mean_size": 113.4, "mean_absolute_difference_in_changes_between_members_as_percent_of_their_mean_size": 25.1}}}, {"quantity": "the film's energy over the compound's usual crystal, against free H2O at 0 K, in meV per cation", "methods_and_checks": ["Single points, in VASP unless another code is named, on r²SCAN+rVV10 structures that the learned potential PET-MAD searched, at 0 K with static nuclei. One-shot HSE06 is HSE06's energy and levels on r²SCAN+rVV10's orbitals, without self-consistency. r²SCAN+rVV10's adsorption energies of water, with no vibrations, against 10 heats measured on oxides' powders: 39% off on average (our mark is 25%), and 10 are too large in size; the changes between them are 59% off (mark 50%), and 26 of 33 go the right way. This missed our marks. r²SCAN+rVV10's adsorption energies of water and ammonia, with no vibrations, against 6 from thermal desorption off single faces of TiO2 and MgO: 24% off on average (our mark is 25%), and 5 are too large in size; the changes between them are 40% off (mark 50%), and 6 of 6 go the right way. This met our marks. r²SCAN+rVV10's surface energies with water, against 7 measured on powders: 62% off on average (our mark is 25%), and 0 are too large in size; the changes between them are 92% off (mark 50%), and 13 of 17 go the right way. This missed our marks. A search with twice the effort, from another seed, found a lower form, by over 0.02 J/m², in 3 of 34 films with an ending or moved ions that keep their phase. The largest gain was 0.09 J/m², or 8% of their mean surface energy. The records give the forms so found, but a film with no such start may have missed as much."], "members": [{"member": "monoclinic (P2₁/c), (001)", "note": "The bare film that its change counts from is only metastable, 0.49 J/m² over one that has left the phase, in r²SCAN+rVV10.", "r²SCAN+rVV10": -38.2, "r²SCAN": -68.1, "PBEsol": -116.4, "LDA": -334.8, "one-shot HSE06": 32.7, "HSE06": 28.3}, {"member": "polar orthorhombic (Pca2₁), (001)", "note": "A film that we count as having left this phase is 0.13 J/m² lower in r²SCAN+rVV10. Its faces have over 11 μC/cm² of uncancelled charge. Any faces with which it leaves its phase are passed over, so its faces needn't be those that it has at other thicknesses. Its polar shift is only rough, and can be off by up to 40% of the crystal's. It's taken from its middle cations' bonded anions alone, as the film is too thin or too rearranged for their whole cages.", "r²SCAN+rVV10": 1.9, "r²SCAN": -6.4, "PBEsol": -49.4, "LDA": -335.8, "one-shot HSE06": 116.4, "HSE06": 112.6}, {"member": "polar orthorhombic (Pca2₁), (010)", "note": "A film that we count as having left this phase is 0.05 J/m² lower in r²SCAN+rVV10. It lies on another cut of the crystal than the one that breaks the fewest bonds, on which it ended higher or left its phase. Like films may lie on either cut, and a difference between them can be mainly due to that. Though it passes our marks, it may lie between the polar and antipolar phases, so its energy and stress aren't counted as its faces' own. The bare film that its change counts from lies on another cut of the crystal, so that change includes rearranging the film from one cut to the other. The bare film that its change counts from is only metastable, 0.49 J/m² over one that has left the phase, in r²SCAN+rVV10. It's so thin that its middle lacks one of the crystal's sorts of anion, so our marks don't show whether it keeps the crystal's polarisation, and no shift is given.", "r²SCAN+rVV10": -77.0, "r²SCAN": -88.8, "PBEsol": -117.9, "LDA": -400.1, "one-shot HSE06": 29.5, "HSE06": 25.5}, {"member": "polar orthorhombic (Pca2₁), (100)", "note": "Its polar shift is only rough, and can be off by up to 40% of the crystal's. It's taken from its middle cations' bonded anions alone, as the film is too thin or too rearranged for their whole cages.", "r²SCAN+rVV10": -6.2, "r²SCAN": -19.5, "PBEsol": -83.4, "LDA": -336.0, "one-shot HSE06": 91.4, "HSE06": 87.5}, {"member": "tetragonal (P4₂/nmc), (001)", "note": "A film that we count as having left this phase is 0.20 J/m² lower in r²SCAN+rVV10. Any faces with which it leaves its phase are passed over, so its faces needn't be those that it has at other thicknesses.", "r²SCAN+rVV10": 123.1, "r²SCAN": 128.5, "PBEsol": 37.4, "LDA": -288.5, "one-shot HSE06": 259.5, "HSE06": 255.1}, {"member": "tetragonal (P4₂/nmc), (110)", "r²SCAN+rVV10": -68.1, "r²SCAN": -71.0, "PBEsol": -115.4, "LDA": -414.6, "one-shot HSE06": 51.8, "HSE06": 48.3}], "agreement": {"margin": 3.0, "all methods": {"on_each_member's_sign": {"agree": 0, "disagree": 6}, "on_each_pair's_order": {"agree": 9, "disagree": 2, "too_close_to_tell": 4}}, "r²SCAN against r²SCAN+rVV10": {"on_each_member's_sign": {"agree": 5, "disagree": 0, "too_close_to_tell": 1}, "on_each_pair's_order": {"agree": 14, "disagree": 0, "too_close_to_tell": 1}, "mean_difference": -10.1, "mean_absolute_difference_as_percent_of_the_mean_size": 22.8, "mean_absolute_difference_in_changes_between_members_as_percent_of_their_mean_size": 17.0}, "PBEsol against r²SCAN+rVV10": {"on_each_member's_sign": {"agree": 5, "disagree": 0, "too_close_to_tell": 1}, "on_each_pair's_order": {"agree": 12, "disagree": 0, "too_close_to_tell": 3}, "mean_difference": -63.4, "mean_absolute_difference_as_percent_of_the_mean_size": 121.0, "mean_absolute_difference_in_changes_between_members_as_percent_of_their_mean_size": 27.6}, "LDA against r²SCAN+rVV10": {"on_each_member's_sign": {"agree": 4, "disagree": 1, "too_close_to_tell": 1}, "on_each_pair's_order": {"agree": 11, "disagree": 1, "too_close_to_tell": 3}, "mean_difference": -341.0, "mean_absolute_difference_as_percent_of_the_mean_size": 650.3, "mean_absolute_difference_in_changes_between_members_as_percent_of_their_mean_size": 52.6}, "one-shot HSE06 against r²SCAN+rVV10": {"on_each_member's_sign": {"agree": 1, "disagree": 4, "too_close_to_tell": 1}, "on_each_pair's_order": {"agree": 14, "disagree": 1}, "mean_difference": 108.0, "mean_absolute_difference_as_percent_of_the_mean_size": 205.3, "mean_absolute_difference_in_changes_between_members_as_percent_of_their_mean_size": 32.4}, "HSE06 against r²SCAN+rVV10": {"on_each_member's_sign": {"agree": 1, "disagree": 4, "too_close_to_tell": 1}, "on_each_pair's_order": {"agree": 13, "disagree": 1, "too_close_to_tell": 1}, "mean_difference": 104.0, "mean_absolute_difference_as_percent_of_the_mean_size": 197.7, "mean_absolute_difference_in_changes_between_members_as_percent_of_their_mean_size": 32.5}}}, {"quantity": "the film's gap, in eV", "methods_and_checks": ["Single points, in VASP unless another code is named, on r²SCAN+rVV10 structures that the learned potential PET-MAD searched, at 0 K with static nuclei. One-shot HSE06 is HSE06's energy and levels on r²SCAN+rVV10's orbitals, without self-consistency. The crystals' ionisation energies in HSE06, one-shot or self-consistent, against 9 from photoemission on oxides and GaN: 7% off on average (our mark is 10%), and 3 are too large in size; the changes between them are 71% off (mark 50%), and 24 of 27 go the right way. This missed our marks. A search with twice the effort, from another seed, found a lower form, by over 0.02 J/m², in 3 of 34 films with an ending or moved ions that keep their phase. The largest gain was 0.09 J/m², or 8% of their mean surface energy. The records give the forms so found, but a film with no such start may have missed as much. With hydrogen on the faces, the levels depend on which of several nearly tied arrangements is lowest. In 33 of our first 94 watered films with several forms, those within 0.1 eV of each other differed by over 0.5 eV in the vacuum's step, and by up to 1.9 eV, or 30% of an ionisation energy. One-shot gaps are wider than self-consistent ones by 10% in TiO2, 32% in CeO2, and within 5% of them in our other compounds that had both."], "members": [{"member": "monoclinic (P2₁/c), (001)", "note": "The bare film that its change counts from is only metastable, 0.49 J/m² over one that has left the phase, in r²SCAN+rVV10.", "r²SCAN+rVV10": 4.92, "one-shot HSE06": 6.17, "HSE06": 6.08}, {"member": "polar orthorhombic (Pca2₁), (001)", "note": "A film that we count as having left this phase is 0.13 J/m² lower in r²SCAN+rVV10. Its faces have over 11 μC/cm² of uncancelled charge. Any faces with which it leaves its phase are passed over, so its faces needn't be those that it has at other thicknesses. Its polar shift is only rough, and can be off by up to 40% of the crystal's. It's taken from its middle cations' bonded anions alone, as the film is too thin or too rearranged for their whole cages.", "r²SCAN+rVV10": 4.65, "one-shot HSE06": 5.43, "HSE06": 5.34}, {"member": "polar orthorhombic (Pca2₁), (010)", "note": "A film that we count as having left this phase is 0.05 J/m² lower in r²SCAN+rVV10. It lies on another cut of the crystal than the one that breaks the fewest bonds, on which it ended higher or left its phase. Like films may lie on either cut, and a difference between them can be mainly due to that. Though it passes our marks, it may lie between the polar and antipolar phases, so its energy and stress aren't counted as its faces' own. The bare film that its change counts from lies on another cut of the crystal, so that change includes rearranging the film from one cut to the other. The bare film that its change counts from is only metastable, 0.49 J/m² over one that has left the phase, in r²SCAN+rVV10. It's so thin that its middle lacks one of the crystal's sorts of anion, so our marks don't show whether it keeps the crystal's polarisation, and no shift is given.", "r²SCAN+rVV10": 4.78, "one-shot HSE06": 5.53, "HSE06": 5.47}, {"member": "polar orthorhombic (Pca2₁), (100)", "note": "Its polar shift is only rough, and can be off by up to 40% of the crystal's. It's taken from its middle cations' bonded anions alone, as the film is too thin or too rearranged for their whole cages.", "r²SCAN+rVV10": 5.25, "one-shot HSE06": 6.27, "HSE06": 6.2}, {"member": "tetragonal (P4₂/nmc), (001)", "note": "A film that we count as having left this phase is 0.20 J/m² lower in r²SCAN+rVV10. Any faces with which it leaves its phase are passed over, so its faces needn't be those that it has at other thicknesses.", "r²SCAN+rVV10": 4.4, "one-shot HSE06": 5.31, "HSE06": 5.16}, {"member": "tetragonal (P4₂/nmc), (110)", "r²SCAN+rVV10": 4.84, "one-shot HSE06": 5.59, "HSE06": 5.53}], "agreement": {"margin": 0.05, "all methods": {"on_each_member's_sign": {"agree": 6, "disagree": 0}, "on_each_pair's_order": {"agree": 15, "disagree": 0}}, "one-shot HSE06 against r²SCAN+rVV10": {"on_each_member's_sign": {"agree": 6, "disagree": 0}, "on_each_pair's_order": {"agree": 15, "disagree": 0}, "mean_difference": 0.91, "mean_absolute_difference_as_percent_of_the_mean_size": 18.9, "mean_absolute_difference_in_changes_between_members_as_percent_of_their_mean_size": 67.2}, "HSE06 against r²SCAN+rVV10": {"on_each_member's_sign": {"agree": 6, "disagree": 0}, "on_each_pair's_order": {"agree": 15, "disagree": 0}, "mean_difference": 0.823, "mean_absolute_difference_as_percent_of_the_mean_size": 17.1, "mean_absolute_difference_in_changes_between_members_as_percent_of_their_mean_size": 62.5}}}, {"quantity": "the crystal's ionisation energy through the film's faces, as their mean, in eV", "methods_and_checks": ["Single points, in VASP unless another code is named, on r²SCAN+rVV10 structures that the learned potential PET-MAD searched, at 0 K with static nuclei. One-shot HSE06 is HSE06's energy and levels on r²SCAN+rVV10's orbitals, without self-consistency. The crystals' ionisation energies in HSE06, one-shot or self-consistent, against 9 from photoemission on oxides and GaN: 7% off on average (our mark is 10%), and 3 are too large in size; the changes between them are 71% off (mark 50%), and 24 of 27 go the right way. This missed our marks. A search with twice the effort, from another seed, found a lower form, by over 0.02 J/m², in 3 of 34 films with an ending or moved ions that keep their phase. The largest gain was 0.09 J/m², or 8% of their mean surface energy. The records give the forms so found, but a film with no such start may have missed as much. With hydrogen on the faces, the levels depend on which of several nearly tied arrangements is lowest. In 33 of our first 94 watered films with several forms, those within 0.1 eV of each other differed by over 0.5 eV in the vacuum's step, and by up to 1.9 eV, or 30% of an ionisation energy. One-shot gaps are wider than self-consistent ones by 10% in TiO2, 32% in CeO2, and within 5% of them in our other compounds that had both."], "members": [{"member": "monoclinic (P2₁/c), (001)", "note": "The bare film that its change counts from is only metastable, 0.49 J/m² over one that has left the phase, in r²SCAN+rVV10.", "r²SCAN+rVV10": 6.3, "one-shot HSE06": 7.03, "HSE06": 7.01}, {"member": "polar orthorhombic (Pca2₁), (001)", "note": "A film that we count as having left this phase is 0.13 J/m² lower in r²SCAN+rVV10. Its faces have over 11 μC/cm² of uncancelled charge. Any faces with which it leaves its phase are passed over, so its faces needn't be those that it has at other thicknesses. Its polar shift is only rough, and can be off by up to 40% of the crystal's. It's taken from its middle cations' bonded anions alone, as the film is too thin or too rearranged for their whole cages."}, {"member": "polar orthorhombic (Pca2₁), (010)", "note": "A film that we count as having left this phase is 0.05 J/m² lower in r²SCAN+rVV10. It lies on another cut of the crystal than the one that breaks the fewest bonds, on which it ended higher or left its phase. Like films may lie on either cut, and a difference between them can be mainly due to that. Though it passes our marks, it may lie between the polar and antipolar phases, so its energy and stress aren't counted as its faces' own. The bare film that its change counts from lies on another cut of the crystal, so that change includes rearranging the film from one cut to the other. The bare film that its change counts from is only metastable, 0.49 J/m² over one that has left the phase, in r²SCAN+rVV10. It's so thin that its middle lacks one of the crystal's sorts of anion, so our marks don't show whether it keeps the crystal's polarisation, and no shift is given."}, {"member": "polar orthorhombic (Pca2₁), (100)", "note": "Its polar shift is only rough, and can be off by up to 40% of the crystal's. It's taken from its middle cations' bonded anions alone, as the film is too thin or too rearranged for their whole cages.", "r²SCAN+rVV10": 6.1, "one-shot HSE06": 6.85, "HSE06": 6.84}, {"member": "tetragonal (P4₂/nmc), (001)", "note": "A film that we count as having left this phase is 0.20 J/m² lower in r²SCAN+rVV10. Any faces with which it leaves its phase are passed over, so its faces needn't be those that it has at other thicknesses.", "r²SCAN+rVV10": 5.69, "one-shot HSE06": 6.4, "HSE06": 6.38}, {"member": "tetragonal (P4₂/nmc), (110)", "r²SCAN+rVV10": 5.79, "one-shot HSE06": 6.5, "HSE06": 6.49}], "agreement": {"margin": 0.05, "all methods": {"on_each_member's_sign": {"agree": 4, "disagree": 0}, "on_each_pair's_order": {"agree": 6, "disagree": 0}}, "one-shot HSE06 against r²SCAN+rVV10": {"on_each_member's_sign": {"agree": 4, "disagree": 0}, "on_each_pair's_order": {"agree": 6, "disagree": 0}, "mean_difference": 0.725, "mean_absolute_difference_as_percent_of_the_mean_size": 12.1, "mean_absolute_difference_in_changes_between_members_as_percent_of_their_mean_size": 6.5}, "HSE06 against r²SCAN+rVV10": {"on_each_member's_sign": {"agree": 4, "disagree": 0}, "on_each_pair's_order": {"agree": 6, "disagree": 0}, "mean_difference": 0.71, "mean_absolute_difference_as_percent_of_the_mean_size": 11.9, "mean_absolute_difference_in_changes_between_members_as_percent_of_their_mean_size": 7.5}}}, {"quantity": "the energy of the change from the bare film, against free H2O at 0 K, in eV for each (H2O taken up)", "methods_and_checks": ["Single points, in VASP unless another code is named, on r²SCAN+rVV10 structures that the learned potential PET-MAD searched, at 0 K with static nuclei. One-shot HSE06 is HSE06's energy and levels on r²SCAN+rVV10's orbitals, without self-consistency. r²SCAN+rVV10's adsorption energies of water, with no vibrations, against 10 heats measured on oxides' powders: 39% off on average (our mark is 25%), and 10 are too large in size; the changes between them are 59% off (mark 50%), and 26 of 33 go the right way. This missed our marks. r²SCAN+rVV10's adsorption energies of water and ammonia, with no vibrations, against 6 from thermal desorption off single faces of TiO2 and MgO: 24% off on average (our mark is 25%), and 5 are too large in size; the changes between them are 40% off (mark 50%), and 6 of 6 go the right way. This met our marks. r²SCAN+rVV10's surface energies with water, against 7 measured on powders: 62% off on average (our mark is 25%), and 0 are too large in size; the changes between them are 92% off (mark 50%), and 13 of 17 go the right way. This missed our marks. A search with twice the effort, from another seed, found a lower form, by over 0.02 J/m², in 3 of 34 films with an ending or moved ions that keep their phase. The largest gain was 0.09 J/m², or 8% of their mean surface energy. The records give the forms so found, but a film with no such start may have missed as much."], "members": [{"member": "monoclinic (P2₁/c), (001)", "note": "The bare film that its change counts from is only metastable, 0.49 J/m² over one that has left the phase, in r²SCAN+rVV10.", "r²SCAN+rVV10": -1.885, "r²SCAN": -1.722, "PBEsol": -1.683, "LDA": -2.119, "one-shot HSE06": -1.499, "HSE06": -1.499}, {"member": "polar orthorhombic (Pca2₁), (010)", "note": "A film that we count as having left this phase is 0.05 J/m² lower in r²SCAN+rVV10. It lies on another cut of the crystal than the one that breaks the fewest bonds, on which it ended higher or left its phase. Like films may lie on either cut, and a difference between them can be mainly due to that. Though it passes our marks, it may lie between the polar and antipolar phases, so its energy and stress aren't counted as its faces' own. The bare film that its change counts from lies on another cut of the crystal, so that change includes rearranging the film from one cut to the other. The bare film that its change counts from is only metastable, 0.49 J/m² over one that has left the phase, in r²SCAN+rVV10. It's so thin that its middle lacks one of the crystal's sorts of anion, so our marks don't show whether it keeps the crystal's polarisation, and no shift is given.", "r²SCAN+rVV10": -1.922, "r²SCAN": -1.757, "PBEsol": -1.651, "LDA": -2.098, "one-shot HSE06": -1.52, "HSE06": -1.52}, {"member": "tetragonal (P4₂/nmc), (001)", "note": "A film that we count as having left this phase is 0.20 J/m² lower in r²SCAN+rVV10. Any faces with which it leaves its phase are passed over, so its faces needn't be those that it has at other thicknesses.", "r²SCAN+rVV10": -1.3, "r²SCAN": -1.111, "PBEsol": -1.15, "LDA": -1.68, "one-shot HSE06": -0.865, "HSE06": -0.866}, {"member": "tetragonal (P4₂/nmc), (110)", "r²SCAN+rVV10": -2.782, "r²SCAN": -2.603, "PBEsol": -2.494, "LDA": -3.0, "one-shot HSE06": -2.386, "HSE06": -2.381}], "agreement": {"margin": 0.03, "all methods": {"on_each_member's_sign": {"agree": 4, "disagree": 0}, "on_each_pair's_order": {"agree": 5, "disagree": 1}}, "r²SCAN against r²SCAN+rVV10": {"on_each_member's_sign": {"agree": 4, "disagree": 0}, "on_each_pair's_order": {"agree": 6, "disagree": 0}, "mean_difference": 0.174, "mean_absolute_difference_as_percent_of_the_mean_size": 8.8, "mean_absolute_difference_in_changes_between_members_as_percent_of_their_mean_size": 2.1}, "PBEsol against r²SCAN+rVV10": {"on_each_member's_sign": {"agree": 4, "disagree": 0}, "on_each_pair's_order": {"agree": 5, "disagree": 1}, "mean_difference": 0.228, "mean_absolute_difference_as_percent_of_the_mean_size": 11.5, "mean_absolute_difference_in_changes_between_members_as_percent_of_their_mean_size": 10.8}, "LDA against r²SCAN+rVV10": {"on_each_member's_sign": {"agree": 4, "disagree": 0}, "on_each_pair's_order": {"agree": 5, "disagree": 0, "too_close_to_tell": 1}, "mean_difference": -0.252, "mean_absolute_difference_as_percent_of_the_mean_size": 12.8, "mean_absolute_difference_in_changes_between_members_as_percent_of_their_mean_size": 14.0}, "one-shot HSE06 against r²SCAN+rVV10": {"on_each_member's_sign": {"agree": 4, "disagree": 0}, "on_each_pair's_order": {"agree": 5, "disagree": 0, "too_close_to_tell": 1}, "mean_difference": 0.405, "mean_absolute_difference_as_percent_of_the_mean_size": 20.5, "mean_absolute_difference_in_changes_between_members_as_percent_of_their_mean_size": 3.4}, "HSE06 against r²SCAN+rVV10": {"on_each_member's_sign": {"agree": 4, "disagree": 0}, "on_each_pair's_order": {"agree": 5, "disagree": 0, "too_close_to_tell": 1}, "mean_difference": 0.406, "mean_absolute_difference_as_percent_of_the_mean_size": 20.6, "mean_absolute_difference_in_changes_between_members_as_percent_of_their_mean_size": 3.2}}}, {"quantity": "the mean surface stress, in N/m", "methods_and_checks": ["Single points, in VASP unless another code is named, on r²SCAN+rVV10 structures that the learned potential PET-MAD searched, at 0 K with static nuclei. One-shot HSE06 is HSE06's energy and levels on r²SCAN+rVV10's orbitals, without self-consistency. It hasn't been checked against measurements. A search with twice the effort, from another seed, found a lower form, by over 0.02 J/m², in 3 of 34 films with an ending or moved ions that keep their phase. The largest gain was 0.09 J/m², or 8% of their mean surface energy. The records give the forms so found, but a film with no such start may have missed as much."], "members": [{"member": "monoclinic (P2₁/c), (001)", "note": "The bare film that its change counts from is only metastable, 0.49 J/m² over one that has left the phase, in r²SCAN+rVV10.", "r²SCAN+rVV10": 0.77}, {"member": "polar orthorhombic (Pca2₁), (001)", "note": "A film that we count as having left this phase is 0.13 J/m² lower in r²SCAN+rVV10. Its faces have over 11 μC/cm² of uncancelled charge. Any faces with which it leaves its phase are passed over, so its faces needn't be those that it has at other thicknesses. Its polar shift is only rough, and can be off by up to 40% of the crystal's. It's taken from its middle cations' bonded anions alone, as the film is too thin or too rearranged for their whole cages."}, {"member": "polar orthorhombic (Pca2₁), (010)", "note": "A film that we count as having left this phase is 0.05 J/m² lower in r²SCAN+rVV10. It lies on another cut of the crystal than the one that breaks the fewest bonds, on which it ended higher or left its phase. Like films may lie on either cut, and a difference between them can be mainly due to that. Though it passes our marks, it may lie between the polar and antipolar phases, so its energy and stress aren't counted as its faces' own. The bare film that its change counts from lies on another cut of the crystal, so that change includes rearranging the film from one cut to the other. The bare film that its change counts from is only metastable, 0.49 J/m² over one that has left the phase, in r²SCAN+rVV10. It's so thin that its middle lacks one of the crystal's sorts of anion, so our marks don't show whether it keeps the crystal's polarisation, and no shift is given."}, {"member": "polar orthorhombic (Pca2₁), (100)", "note": "Its polar shift is only rough, and can be off by up to 40% of the crystal's. It's taken from its middle cations' bonded anions alone, as the film is too thin or too rearranged for their whole cages.", "r²SCAN+rVV10": -0.22}, {"member": "tetragonal (P4₂/nmc), (001)", "note": "A film that we count as having left this phase is 0.20 J/m² lower in r²SCAN+rVV10. Any faces with which it leaves its phase are passed over, so its faces needn't be those that it has at other thicknesses.", "r²SCAN+rVV10": -1.49}, {"member": "tetragonal (P4₂/nmc), (110)", "r²SCAN+rVV10": -0.76}]}, {"quantity": "the polar shift in the film's middle, as a percentage of the crystal's", "methods_and_checks": ["Single points, in VASP unless another code is named, on r²SCAN+rVV10 structures that the learned potential PET-MAD searched, at 0 K with static nuclei. One-shot HSE06 is HSE06's energy and levels on r²SCAN+rVV10's orbitals, without self-consistency. It hasn't been checked against measurements. A search with twice the effort, from another seed, found a lower form, by over 0.02 J/m², in 3 of 34 films with an ending or moved ions that keep their phase. The largest gain was 0.09 J/m², or 8% of their mean surface energy. The records give the forms so found, but a film with no such start may have missed as much. With hydrogen on the faces, the levels depend on which of several nearly tied arrangements is lowest. In 33 of our first 94 watered films with several forms, those within 0.1 eV of each other differed by over 0.5 eV in the vacuum's step, and by up to 1.9 eV, or 30% of an ionisation energy."], "members": [{"member": "polar orthorhombic (Pca2₁), (001)", "note": "A film that we count as having left this phase is 0.13 J/m² lower in r²SCAN+rVV10. Its faces have over 11 μC/cm² of uncancelled charge. Any faces with which it leaves its phase are passed over, so its faces needn't be those that it has at other thicknesses. Its polar shift is only rough, and can be off by up to 40% of the crystal's. It's taken from its middle cations' bonded anions alone, as the film is too thin or too rearranged for their whole cages."}, {"member": "polar orthorhombic (Pca2₁), (100)", "note": "Its polar shift is only rough, and can be off by up to 40% of the crystal's. It's taken from its middle cations' bonded anions alone, as the film is too thin or too rearranged for their whole cages."}]}]}